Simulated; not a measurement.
{"formula": "BaSc2O4", "space_group": "Cmcm", "property": "Bader charges", "method": {"name": "r²SCAN, with Bader's analysis of the density", "program": "our DFT code", "known_error": "In our tests on over 100 crystals, our DFT code's and VASP's mean charges of an element differed by 0.01 e in the median, and by about 0.3 e at most, in perchlorates, where our DFT code's match a calculation with all the electrons."}, "notes": ["Sites are numbered by element in the order of the structure's list, and are given only where an element's atoms differ by 0.05 e or more.", "A Bader charge is not an oxidation state: in a salt it's usually smaller, and in an alloy it also counts how the atoms share the space.", "Our own script averages the atoms' charges, and gives any maximum of the density on a bond between two like atoms of a non-metal or metalloid to those atoms.", "The remaining notes are on the crystal's structure and ground state.", "The gap in r²SCAN is typically 20 to 30% too narrow, by our tests."], "caution": "The crystal's structure or ground state is in some doubt; see the notes after the results.", "values": {"mean_charges_e": {"Ba": 1.51, "Sc": 2.06, "O": -1.41}, "charges_of_unlike_sites_e": {"O1": -1.47, "O2": -1.39, "O3": -1.39}, "mean_basin_volumes_Å3": {"Ba": 20.7, "Sc": 8.8, "O": 14.1}}, "structure": {"cell": {"a": 3.25, "b": 10.64, "c": 10.92}, "sites": [["Ba", "4c", 0, 0.1104, 0.25], ["Sc", "8f", 0, 0.3629, 0.0691], ["O", "4a", 0, 0, 0], ["O", "4c", 0, 0.419, 0.25], ["O", "8f", 0, 0.2593, 0.5976]], "relaxed_in": "r²SCAN", "starting_structure": "a calculated one from the Alexandria database"}, "ground_state": {"method": "r²SCAN", "program": "our DFT code", "energy_above_hull_meV_per_atom": 88, "magnetic_order": "none"}, "notes_on_the_results": {"notes": ["The remaining notes are on the crystal's structure and ground state.", "The crystal lies 88 meV per atom above another structure of this formula, a measured one (COD 1001251) in space group C2/c."]}, "run_times": {"this_property": ["Our DFT code, r²SCAN single point with Bader charges (14 atoms, 192 k-points): 18 s on 4 vCPUs (AMD EPYC)."]}}